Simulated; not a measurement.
{"formula": "MgCd3Te4", "space_group": "P-43m", "property": "vacancy", "of": {"defect": "Te vacancy", "charge": 0}, "method": {"name": "r²SCAN+rVV10 supercell, relaxed in a fixed cell", "program": "dft", "known_error": "In 25 pure metals the vacancy's energy was 0.3 eV from the measured one on average and up to 1.1 eV off, and five vacancies other than O's in compounds with a gap were 0.2 to 1.1 eV too low; no alloy or metallic compound was checked, and of magnetic compounds only two oxides, whose O vacancies were 0.3 and 0.9 eV too high."}, "notes": ["It is in a supercell of 64 atoms that repeats every 13.0 Å.", "In the compound the chemical potential of Te is at most its element's, and wherever it is lower, the vacancy costs less by as much.", "Only the neutral defect was calculated, though in a crystal with a gap a charged one may cost less.", "The values leave out spin–orbit coupling.", "The remaining notes are on the crystal's structure and ground state.", "The gap in r²SCAN+rVV10 is typically 20 to 30% too narrow, by our tests.", "With spin–orbit coupling a gap in r²SCAN+rVV10 is usually too narrow, so it needn't be nearer the real one than the gap without."], "structure": {"cell": {"a": 6.496}, "sites": [["Mg", "1a", 0, 0, 0], ["Cd", "3c", 0, 0.5, 0.5], ["Te", "4e", 0.2472, 0.2472, 0.2472]], "relaxed_in": "r²SCAN+rVV10", "starting_structure": "an ordered model of a disordered alloy, made by putting other elements into a structure from the Materials Project or the Crystallography Open Database and relaxing it with the learned potential PET-OMat"}, "values": {"formation_energy_with_its_atom_put_in_its_element_eV": 3.04, "the_same_with_no_atom_moved_eV": 4.0, "element_as": "trigonal Te (space group P3_121)", "change_of_net_moment_muB": 0.0}, "ground_state": {"method": "r²SCAN+rVV10", "program": "dft", "energy_above_hull_meV_per_atom": 2, "magnetic_order": "none"}, "notes_on_the_results": {"notes": ["Relaxing moves the nearest atoms: 1 Mg by 0.59 Å outwards; 3 Cd by 0.77 Å inwards on average. The distances that shorten by 0.4 Å or more, to under 3.6 Å, are 3 Cd–Cd from 4.59 to 3.17 Å.", "The crystal's gap in r²SCAN+rVV10 is 1.63 eV, and the vacancy leaves no level deep in it, and no free electrons or holes. Its filled levels lie in the valence band or near it, so any electrons that it frees lie that low, which doesn't rule out a deep donor.", "A learned potential (PET-OMat) gave DFT its first guess. It also pushed the atoms around this vacancy to look for other minima, and the lowest that it reached in that way led DFT to the same energy as another starting structure. From the undistorted crystal, DFT reached the same energy."]}, "run_times": {"this_property": ["The learned potential PET-OMat, relaxations of a supercell with a vacancy (63 atoms, 1 defect position): 35 s on 16 vCPUs (Intel Xeon).", "r²SCAN+rVV10 relaxation in a fixed cell, 4 runs (4 k-points): from 30 s (63 atoms, 4 steps) to 67 s (63 atoms, 10 steps) on 16 vCPUs, summing to 3.5 min.", "r²SCAN+rVV10 single point, 8 runs (63 atoms): from 18 s (4 k-points) to 91 s (3×3×3 k-mesh) on 16 vCPUs (AMD EPYC), summing to 6.3 min.", "r²SCAN+rVV10 single point, 2 runs (8 atoms): 8 s (32 k-points) and 15 s (6×6×6 k-mesh) on 4 vCPUs (AMD EPYC).", "Together these used 2.8 vCPU-hours.", "Its runs, timed or not, include those on the perfect crystal, but not any shared ones behind its element's energy."]}}